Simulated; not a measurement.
{"formula": "Ti3GaC", "space_group": "P2/m", "property": "relaxed structure and formation energy", "method": {"name": "r²SCAN", "program": "dft", "known_error": "On alloys and other crystals with few anions or none in our tests, it missed measured formation enthalpies by 0.05 eV per atom and volumes by 1.5% on average. Its competing phases and elements may have used any of our builds. Put on one zero, their energies agreed within 0.13 meV per atom in nine of ten, but about one magnetic run in fifty ended in another state."}, "notes": ["A learned potential took the relaxation's first steps, and DFT finished it. No distortion of lower symmetry was looked for, except any that an order of spins or orbitals brings, so the crystal may be unstable against one.", "The hull is built from a list of measured and predicted phases of these elements, in the same method. Most of those were relaxed by a learned potential and then loosely by DFT, which in a few left the potential's cell as it was.", "In our tests the cohesive energies of 22 transition metals missed by 0.4 eV per atom on average, and a compound carries its elements' errors in proportion.", "The states at the Fermi level are averaged over about 0.1 eV.", "A label such as Ti1 counts that element's sites, in the structure's order.", "The formation energy is relative to ω-Ti (lower in r²SCAN than its usual form), α-Ga and graphite."], "values": {"formation_energy_eV_per_atom": -0.645, "energy_above_hull_meV_per_atom": 112, "cohesive_energy_eV_per_atom": 5.55, "band_gap_eV": 0.0, "states_at_fermi_level_per_eV_per_atom": 0.56, "unenhanced_sommerfeld_coefficient_mJ_per_K2_per_mol_of_atoms": 1.32, "density_g_per_cm3": 5.19, "volume_Å3_per_atom": 14.42, "magnetic_order": "none", "dimensions_of_bonding": 3, "is_polar": false, "nearest_neighbours_Å": {"Ti–C": 2.06, "Ti–Ga": 2.79}, "neighbours": {"Ti1": "2 C at 2.06 Å (180° apart), 2 Ga at 2.88 Å and 10 Ti (4 at 2.93, 4 at 2.94 and 2 at 3.06 Å)", "Ti2": "2 C at 2.09 Å (94° apart), 4 Ga (2 at 2.79 and 2 at 3.12 Å) and 8 Ti at 2.85 to 3.06 Å", "Ga": "10 Ti (4 at 2.79, 2 at 2.88 and 4 at 3.12 Å) and 2 Ga at 3.06 Å", "C": "6 Ti (2 at 2.06 and 4 at 2.09 Å) [CTi₆ octahedron, angles 86 to 94°]"}, "lowest_mixture_of_other_formulas": [{"formula": "Ti5Ga3", "space_group": "I4/mcm", "share_of_atoms": 0.457, "formation_energy_eV_per_atom": -0.507, "structure_is_from": "the Materials Project"}, {"formula": "Ti3C2", "space_group": "Fddd", "share_of_atoms": 0.429, "formation_energy_eV_per_atom": -0.903, "structure_is_from": "Alexandria"}, {"formula": "Ti2GaC", "space_group": "P6_3/mmc", "share_of_atoms": 0.114, "formation_energy_eV_per_atom": -0.852, "structure_is_from": "the Materials Project"}], "energy_above_that_mixture_meV_per_atom": 71}, "structure": {"cell": {"a": 3.057, "b": 4.124, "c": 5.754, "beta": 96.4}, "sites": [["Ti", "1a", 0, 0, 0], ["Ti", "2n", 0.448, 0.5, 0.7512], ["Ga", "1c", 0, 0, 0.5], ["C", "1b", 0, 0.5, 0]], "relaxed_in": "r²SCAN", "before_relaxation": {"source": "a calculated one from the Alexandria database", "space_group": "P2/m", "cell": {"a": 3.067, "b": 4.139, "c": 5.786, "beta": 95.94}, "sites": [["Ti", "1a", 0, 0, 0], ["Ti", "2n", 0.4523, 0.5, 0.7516], ["Ga", "1c", 0, 0, 0.5], ["C", "1b", 0, 0.5, 0]]}}, "notes_on_the_results": {"notes": ["The crystal lies 112 meV per atom above another structure of this formula, one from OQMD in space group Cmcm. That structure has a formation energy of −0.757 eV per atom and 14.1 Å³ per atom, and is listed with 10 atoms in its primitive cell. On its own mesh of k-points, that structure's gap is zero in r²SCAN.", "No lower state came from starting with parallel or opposed spins."]}, "run_times": {"relaxation_and_ground_state": ["The learned potential PET-MAD, first guess at the structure, which DFT may not use (5 atoms): 13 s on 4 vCPUs (Intel Xeon).", "r²SCAN single point, 10 runs (5 atoms): from 12 s (432 k-points, light settings) to 37 s (432 k-points, spin-polarised, light settings) on 4 vCPUs (Intel Xeon), summing to 3.6 min.", "r²SCAN single point, 3 runs (10 atoms, spin-polarised, light settings): from 4 s (240 k-points) to 9 s (216 k-points) on 16 vCPUs, summing to 21 s.", "r²SCAN relaxation (5 atoms, 540 k-points, 6 steps): 13 s on 16 vCPUs (Intel Xeon).", "r²SCAN single point with band energies (5 atoms, 624 k-points, bands at 828 k-points): 9 s on 16 vCPUs (Intel Xeon).", "Together these used 27 vCPU-minutes."]}}